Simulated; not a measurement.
{"formula": "As2Te3", "space_group": "C2/m", "property": "a dopant's or impurity's charge states, levels and formation energy", "of": {"defect": "interstitial O"}, "series": ["Guests between the atoms in As2Te3 (C2/m)", "O between the atoms in different crystals"], "results": {"r²SCAN+rVV10": {"method": {"name": "r²SCAN+rVV10 supercell at one k-point, searched from several starting structures in PBEsol, corrected for its size, and set against HSE06's band edges", "program": "VASP 6.6.1 for the supercells and the alignment of the band edges, and our DFT code for the host's permittivities, gap in HSE06 and competing phases, with our own scripts for the search, the relaxations and the size correction", "known_error": "As it's run here, against 10 measured levels of interstitials (all in Si or Ge), this method was 0.08 eV off on average, or 7% of the gap (18% at worst), where guessing mid-gap is 27% off. Any that it didn't find in the gap (2) count as at its edge. That passed our mark. For impurities of all sorts it missed our pass mark in Ge, since it lacked over a fifth of the levels and it often mistook the change from one guest to another: 29 levels were 24% of the gap off on average, and mostly too high. The tests of the method as it's run here weren't blind: the calculation, and our rules for which values count, were refined after results on those cases had been seen, though nothing was fitted to them. Formation energies were checked only for 8 interstitial 3d metals in Si, and were 0.43 eV (16%) from measured ones on average, and mostly too low.", "formation_energies": "They are VASP's, and aren't shifted to our DFT code's, since no repeat in that code gave one. Only one of the host's elements is set by our DFT code's formation energy of the host. VASP's PAW files here are lighter, and on 247 binary compounds such files' formation energies differed from our DFT code's by 2% on average, but by up to 0.6 eV an ion in oxides."}, "values": {"stable_charges": null, "transition_levels": null, "formation_energy_with_fermi_level_at_valence_band_top_eV": null, "formation_energy_with_fermi_level_in_mid_gap_eV": null}}, "HSE06": {"method": {"name": "HSE06 supercell at one k-point, with the atoms relaxed from where r²SCAN+rVV10 left them after a search in PBEsol, and corrected for its size", "program": "Our DFT code, after the semilocal runs in VASP 6.6.1, with our own scripts for the search, the relaxations and the size correction", "known_error": "As it's run here, against 9 measured levels of interstitials (all in Si or Ge), this method was 0.13 eV off on average, or 12% of the gap (28% at worst), where guessing mid-gap is 26% off. Any that it didn't find in the gap (2) count as at its edge. That missed our pass mark, since it lacked over a fifth of the levels. It gave no value for 1 more. For impurities of all sorts it missed our pass mark in Ge, since it lacked over a fifth of the levels and it often mistook the change from one guest to another: 30 levels were 24% of the gap off on average, and mostly too high. The tests of the method as it's run here weren't blind: the calculation, and our rules for which values count, were refined after results on those cases had been seen, though nothing was fitted to them."}, "values": {"stable_charges": null, "transition_levels": null}}, "DD-RSH-CAM": {"method": {"name": "DD-RSH-CAM supercell at one k-point, with the atoms relaxed from where r²SCAN+rVV10 left them after a search in PBEsol, and corrected for its size", "program": "Our DFT code, after the semilocal runs in VASP 6.6.1, with our own scripts for the search, the relaxations and the size correction", "known_error": "As it's run here, against 9 measured levels of interstitials (all in Si or Ge), this method was 0.23 eV off on average, or 20% of the gap (54% at worst), and mostly too high, where guessing mid-gap is 26% off. Any that it didn't find in the gap (2) count as at its edge. That missed our pass mark, since it lacked over a fifth of the levels. It gave no value for 1 more. For impurities of all sorts it missed our pass mark in Ge, since it lacked over a fifth of the levels and it often mistook the change from one guest to another: 30 levels were 23% of the gap off on average, and mostly too high. The tests of the method as it's run here weren't blind: the calculation, and our rules for which values count, were refined after results on those cases had been seen, though nothing was fitted to them."}, "values": {"stable_charges": null, "transition_levels": null}}}, "explaining_quantities": {"about": "These are for the first supercell, and the charges that came out stable, except those whose energy is only an estimate. Each functional relaxes from the last one's structure, and stops once it's predicted to gain under 8 meV more (16 in r²SCAN, after its first step), so distances may be a few hundredths of an Å off its own minimum, or still the last one's. One k-point can split bonds that should be equal, by as much as 6% for a soft centre in a narrow gap, and so a splitting of that size doesn't show a real distortion. A guest's move off its site may be false too. Orbitals are Kohn–Sham ones at the supercell's one k-point, which misses the band edges, and count from that functional's own valence-band top with no correction for the cell's charge, so they aren't transition levels. The nearest atoms needn't all be bonded.", "host_band_edges_on_r²SCAN+rVV10's_structure_with_the_mean_potentials_aligned": {"r²SCAN+rVV10": {"valence_band_top_eV": 0.0, "conduction_band_bottom_eV": 0.52}, "HSE06": {"valence_band_top_eV": -0.15, "conduction_band_bottom_eV": 0.61}}, "r²SCAN+rVV10": {"moments_and_shares": "within VASP's atomic spheres", "by_charge": {"0": {"is_settled": false, "nearest_atoms_Å": {"Te": [2.2, 3.18, 3.32]}, "largest_move_of_a_host_atom_Å": 0.57, "the_cell's_moment_μB": 0, "highest_filled_orbital": {"eV": -0.13, "percent_on_the_guest": 1}, "lowest_empty_orbital": {"eV": 0.6, "percent_on_the_guest": 3}}, "-1": {"is_settled": false, "nearest_atoms_Å": {"As": [2.43], "Te": [3.05, 3.09]}, "largest_move_of_a_host_atom_Å": 0.42, "the_cell's_moment_μB": 1, "moment_on_the_guest_μB": 0.01, "highest_filled_orbital": {"eV": 0.36, "percent_on_the_guest": 3}, "lowest_empty_orbital": {"eV": 0.49, "percent_on_the_guest": 2}}}}, "HSE06": {"moments_and_shares": "Hirshfeld's and Voronoi's, in our DFT code", "by_charge": {"0": {"is_settled": false, "nearest_atoms_Å": {"Te": [2.2, 3.19, 3.35]}, "largest_move_of_a_host_atom_Å": 0.6, "the_cell's_moment_μB": 0, "highest_filled_orbital": {"eV": -0.15, "percent_on_the_guest": 1}, "lowest_empty_orbital": {"eV": 0.9, "percent_on_the_guest": 2}}, "-1": {"is_settled": false, "nearest_atoms_Å": {"As": [2.45], "Te": [3.11, 3.14]}, "largest_move_of_a_host_atom_Å": 0.39, "the_cell's_moment_μB": 1, "moment_on_the_guest_μB": 0.02, "highest_filled_orbital": {"eV": 0.45, "percent_on_the_guest": 2}, "lowest_empty_orbital": {"eV": 0.77, "percent_on_the_guest": 2}}}}, "DD-RSH-CAM": {"moments_and_shares": "Hirshfeld's and Voronoi's, in our DFT code", "by_charge": {"0": {"is_settled": false, "nearest_atoms_Å": {"Te": [2.17, 3.19, 3.35]}, "largest_move_of_a_host_atom_Å": 0.57, "the_cell's_moment_μB": 0, "highest_filled_orbital": {"eV": -0.15, "percent_on_the_guest": 1}, "lowest_empty_orbital": {"eV": 0.76, "percent_on_the_guest": 2}}, "-1": {"is_settled": false, "nearest_atoms_Å": {"As": [2.42], "Te": [3.08, 3.12]}, "largest_move_of_a_host_atom_Å": 0.41, "the_cell's_moment_μB": 1, "moment_on_the_guest_μB": 0.02, "highest_filled_orbital": {"percent_on_the_guest": 2}, "lowest_empty_orbital": {"eV": 0.62, "percent_on_the_guest": 2}}}}}, "structure": {"host": {"relaxed_in": "r²SCAN+rVV10", "relaxed_by": "our DFT code", "cell": {"a": 14.613, "b": 4.022, "c": 9.989, "beta": 94.73}, "sites": [["As", "4i", 0.1175, 0, 0.4386], ["As", "4i", 0.2951, 0, 0.8586], ["Te", "4i", 0.1283, 0, 0.9679], ["Te", "4i", 0.2785, 0, 0.3361], ["Te", "4i", 0.4653, 0, 0.7121]], "starting_structure": "a measured one from the Crystallography Open Database"}, "defect_in_r²SCAN+rVV10": {"supercell_vectors_Å": [[-0.856, 0.0, 9.952], [7.307, -10.054, 0.024], [7.307, 10.054, 0.024]], "the_16_nearest_atoms_from_the_guest_by_charge_Å": {"0, not settled": [["As", 0.23, 0.65, 1.61], ["Te", -1.21, -1.51, -1.05], ["Te", -1.46, 2.69, -0.87], ["Te", 2.45, -1.47, -1.7], ["As", 3.29, 0.56, -0.1], ["Te", -2.29, 0.66, 2.36], ["Te", 1.27, -1.41, 3.02], ["As", -2.16, 0.7, -2.87], ["As", 0.26, -3.4, 1.51], ["Te", 2.4, 2.65, -1.52], ["As", -3.69, -1.33, 0.05], ["Te", 0.36, 0.65, -3.86], ["Te", -2.23, -3.37, 2.31], ["As", -1.49, -1.37, 4.27], ["Te", 1.64, 2.86, 3.42], ["As", -3.94, 2.67, -0.04]], "-1, not settled": [["As", -0.26, 0.02, 1.68], ["As", 2.4, 0.01, -0.36], ["Te", -1.94, -2.03, -1.19], ["Te", -1.96, 2.08, -1.17], ["Te", 1.69, 2.1, -1.91], ["Te", 1.72, -2.08, -1.91], ["Te", -2.85, 0.02, 2.0], ["Te", 0.9, -2.21, 2.9], ["Te", 0.94, 2.26, 2.93], ["As", -2.71, 0.04, -3.13], ["Te", -0.19, 0.02, -4.14], ["As", -0.15, -4.08, 1.35], ["As", -0.12, 4.11, 1.36], ["As", -4.39, -1.95, -0.27], ["As", 2.74, -4.0, -0.35], ["As", 2.72, 4.04, -0.35]]}}}, "notes": {"on all the methods": ["Charges from 0 to −2 were calculated, in a supercell of 50 atoms whose images lie 10.0 Å apart. There, at one mean-value k-point, away from Γ, VASP relaxed 27 defect structures with PBEsol, and then, with r²SCAN+rVV10, the best at each charge that the defect held. A relaxation stops, often at its first step in the second functional, once it is predicted to gain under 4 meV more in the first or 8 meV in the second (16 after its first step), and that gain is counted. One that runs out of steps may have up to 50 meV left. The size correction (after Kumagai and Oba) uses a static permittivity of 21 to 140 by axis.", "At a charge of 0 and −2 at least one starting structure didn't settle, or moved atoms too far out for this cell, and is left out. No run was made at a positive charge, since the search stops where PBEsol shows no level of the defect's own for more holes, so such a state isn't ruled out.", "Only its likeliest places were calculated, so a lower one may have been missed.", "A guest that takes a host atom's site, and leaves that atom between the others, can count as this defect too, but the search often misses such forms. The values aren't compared with those of the two as separate defects, which may cost less.", "Only the nearest neighbours are listed, so longer bonds may be left out.", "Every value leaves out spin–orbit coupling, which in r²SCAN+rVV10 narrows the host's gap by 0.14 eV (26%).", "The host was relaxed with its symmetry kept. On a coarser k-mesh that both codes took, VASP's gap with the supercell's PAW files differs from our DFT code's in HSE06 by −0.042 eV (−5.5%), and in DD-RSH-CAM by −0.019 eV (−3.1%). The conduction-band bottom is set by our DFT code's gap, so depths below it from VASP's cells would change by as much against VASP's own.", "DD-RSH-CAM's share of exact exchange comes from the electronic permittivity in r²SCAN, and wasn't made self-consistent. Fitted to the screening in the random-phase approximation on r²SCAN's bands, its inverse range is 1.20 Å⁻¹.", "The search can miss a lower structure. In the quickest 59 settled defects of a random sample, twelve further random starting structures at each charge that they held lowered the least energy at some Fermi level by over 0.1 eV in 8, in r²SCAN's first supercell, and by up to 1.3 eV (26% of that gap). This record's search had no such random structures.", "These energies are the first supercell's alone, at one k-point. ", "To scale any error here, 0.1 eV is 13% of this crystal's gap in HSE06. The tests and other runs of ours that the methods' notes cite mostly used earlier builds of the programs."], "on r²SCAN+rVV10": ["The band edges are HSE06's, by our DFT code, 0.8 eV apart, with the top placed by VASP. Aligned by the mean electrostatic potential, HSE06's valence-band top lies 0.15 eV below r²SCAN+rVV10's, and its conduction-band bottom 0.09 eV above r²SCAN+rVV10's, whose gap is 0.52 eV with the supercell's settings. Unless it is said below, a deep level stays put while those edges move, so its depth changes by that edge's shift.", "The defect's levels aren't settled, since at a charge of −2 a rearrangement reached the far half of the cell. Started from the same rearrangement, the perfect supercell gains nothing that matters in PBEsol, so the rearrangement is the defect's own, and reaches too far for this cell.", "The study goes on without counting those runs of the defect, so none of the numbers below is settled. As the Fermi level rises through the gap, the defect's charge goes from 0 to −1. (0/−1) lies 0.55 eV above the valence-band top and 0.21 eV below the conduction-band bottom. At a charge of −1 the electron has a wide orbital made of the band's own states, so that electron's energy is counted from the conduction-band bottom, and moves with it from r²SCAN to HSE06.", "At a charge of −1 the defect can capture a hole from the valence-band top, which frees 0.55 eV. Its luminescence isn't settled, since with the atoms held the charge of 0 came out below its relaxed state, so these numbers are only for information. The relaxation is −0.07 eV within the cell, and −0.04 eV with the correction for its size, which would put the emission's peak at 0.60 eV.", "These further numbers aren't settled. Another state at a charge of −2 isn't counted, since a rearrangement reached the far half of the cell. If it is counted, then by r²SCAN+rVV10's own states, at 0, −1 and −2, (0/−2) lies 0.23 eV below the conduction-band bottom. In PBEsol the perfect supercell rearranges too, and falls by 0.13 eV, so a rearranged cell's energy may include a gain that isn't the defect's.", "The chemical potentials rest on energies at 0 K in r²SCAN+rVV10, by our DFT code, of the elements, the host and any competing phases, each relaxed within its symmetry and searched for lower magnetic states in small cells. Those phases were picked from lists of known and predicted crystals by earlier calculations and learned potentials' estimates, so one may have been missed. Unmeasured cells that seem to be only the host with a little of the guest weren't counted."], "on HSE06": ["The defect's levels aren't settled, since at a charge of −2 a rearrangement reached the far half of the cell. Started from the same rearrangement, the perfect supercell gains nothing that matters in PBEsol, so the rearrangement is the defect's own, and reaches too far for this cell. The study goes on without counting those runs of the defect, so none of the numbers below is settled.", "Our DFT code then relaxed the perfect cell and four of the defect's structures in HSE06, on the same lattice but without dispersion forces. The perfect cell's atoms moved by up to 0.03 Å, which gained 0.08 eV, and the defect's structures were given the same moves beforehand. The valence-band top and the gap of 0.73 eV are HSE06's by our DFT code for the crystal's own cell, whose atoms were relaxed likewise, but on a k-mesh and with its symmetry kept. That narrowed the gap by 0.03 eV.", "At each structure's end our DFT code searched for a lower electronic state, with the net spin free. The atoms were held in that search, so it can miss a state that is lower only once they have moved. For the states that count it found none more than 0.03 eV lower.", "As the Fermi level rises through the gap, the defect's charge goes from 0 to −1. (0/−1) lies 0.47 eV above the valence-band top and 0.26 eV below the conduction-band bottom.", "Counting from the valence-band top, the study from r²SCAN+rVV10's energies, in HSE06's gap of 0.76 eV on r²SCAN's structure, has (0/−1) at 0.55 eV.", "The defect's own relaxation in HSE06 gained 0.07 eV at 0, 0.06 eV at −1 and 0.03 eV at −2. At a charge of −1 a carrier has a wide orbital, which in so small a cell gains up to 0.09 eV too much by exchange with itself, so it may be bound that much less.", "At a charge of −1 the defect can capture a hole from the valence-band top, which frees 0.47 eV. Its luminescence isn't settled, since with the atoms held the charge of 0 came out below its relaxed state, so these numbers are only for information. The relaxation is −0.09 eV within the cell, and −0.07 eV with the correction for its size, which would put the emission's peak at 0.54 eV.", "These further numbers aren't settled. Another state at a charge of −2 isn't counted, since a rearrangement reached the far half of the cell before the hybrid's own relaxation. If it is counted, then by HSE06's own states, at 0, −1 and −2, (0/−2) lies 0.27 eV below the conduction-band bottom. In PBEsol the perfect supercell rearranges too, and falls by 0.13 eV, so a rearranged cell's energy may include a gain that isn't the defect's."], "on DD-RSH-CAM": ["The defect's levels aren't settled, since at a charge of −2 a rearrangement reached the far half of the cell. Started from the same rearrangement, the perfect supercell gains nothing that matters in PBEsol, so the rearrangement is the defect's own, and reaches too far for this cell. The study goes on without counting those runs of the defect, so none of the numbers below is settled.", "Our DFT code then relaxed the perfect cell and four of the defect's structures in DD-RSH-CAM, on the same lattice but without dispersion forces. The perfect cell's atoms moved by up to 0.02 Å, which gained 0.02 eV, and the defect's structures were given the same moves beforehand. The valence-band top and the gap of 0.60 eV are DD-RSH-CAM's by our DFT code for the crystal's own cell, whose atoms were relaxed likewise, but on a k-mesh and with its symmetry kept. That hardly changed the gap. DD-RSH-CAM's share of exact exchange falls from 100% at short range to 3% at long range, which is the inverse of the crystal's electronic permittivity, and is half way between at 0.4 Å.", "At each structure's end our DFT code searched for a lower electronic state, with the net spin free. The atoms were held in that search, so it can miss a state that is lower only once they have moved. For the states that count it found none more than 0.03 eV lower.", "As the Fermi level rises through the gap, the defect's charge goes from 0 to −1. (0/−1) lies 0.40 eV above the valence-band top and 0.21 eV below the conduction-band bottom.", "Counting from the valence-band top, the study from r²SCAN+rVV10's energies, in HSE06's gap of 0.8 eV, has (0/−1) at 0.55 eV. That puts (0/−1) 0.21 eV below HSE06's conduction-band bottom.", "The defect's own relaxation in DD-RSH-CAM gained 0.07 eV at 0, 0.06 eV at −1 and 0.04 eV at −2. At a charge of −1 a carrier has a wide orbital, which in so small a cell gains up to 0.06 eV too much by exchange with itself, so it may be bound that much less.", "At a charge of −1 the defect can capture a hole from the valence-band top, which frees 0.40 eV. Its luminescence isn't settled, since with the atoms held the charge of 0 came out below its relaxed state, so these numbers are only for information. The relaxation is −0.08 eV within the cell, and −0.06 eV with the correction for its size, which would put the emission's peak at 0.45 eV.", "These further numbers aren't settled. Another state at a charge of −2 isn't counted, since a rearrangement reached the far half of the cell before the hybrid's own relaxation. If it is counted, then by DD-RSH-CAM's own states, at 0, −1 and −2, (0/−2) lies 0.25 eV below the conduction-band bottom. In PBEsol the perfect supercell rearranges too, and falls by 0.13 eV, so a rearranged cell's energy may include a gain that isn't the defect's."]}, "run_times": ["HSE06 single point, with a search for lower states, in our DFT code, 2 runs (50 to 51 atoms): 231 to 1,056 s each on 8 vCPUs (AMD EPYC, Intel Xeon).", "HSE06 relaxation, with a search for lower states, in our DFT code, 5 runs (50 to 51 atoms): 527 to 3,338 s each on 8 vCPUs (AMD EPYC, Intel Xeon).", "HSE06 band edges of the host in our DFT code, 2 runs (10 atoms): 48 to 109 s each on 16 vCPUs (AMD EPYC).", "HSE06 relaxation of the host's own cell in our DFT code (10 atoms): 131 s on 8 vCPUs (Intel Xeon).", "DD-RSH-CAM single point, with a search for lower states, in our DFT code, 2 runs (50 to 51 atoms): 264 to 1,022 s each on 8 vCPUs (AMD EPYC, Intel Xeon).", "DD-RSH-CAM relaxation, with a search for lower states, in our DFT code, 5 runs (50 to 51 atoms): 517 to 3,266 s each on 8 vCPUs (AMD EPYC, Intel Xeon).", "DD-RSH-CAM band edges of the host in our DFT code, 2 runs (10 atoms): 69 to 211 s each on 16 vCPUs (AMD EPYC, Intel Xeon).", "DD-RSH-CAM relaxation of the host's own cell in our DFT code (10 atoms): 118 s on 8 vCPUs (Intel Xeon)."]}